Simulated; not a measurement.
{"formula": "ScFe2Si2", "space_group": "Pbcm", "property": "electric field gradients and quadrupole couplings", "method": {"name": "r²SCAN", "program": "dft", "known_error": "In our tests on 74 crystals, none a known magnet or with a U, 83 quadrupole couplings lay typically 10% from the measured ones, but small ones can be far off, and in four salts with nearly degenerate d orbitals Fe's Mössbauer splittings were mostly 1.6 to 3 times too large."}, "notes": ["The gradients are for atoms at rest. Vzz is the tensor's principal value of largest size. A coupling is the size of eQVzz/h, for the isotope's tabulated quadrupole moment Q (Stone, IAEA, INDC(NDS)-0833, 2021). A site's number counts its element's sites in the structure's order.", "The gradients are those of the magnetic state, whose order, uneven filling of the orbitals or slight distortion can give a site a gradient or an asymmetry that the structure's symmetry forbids. Where it makes a site's atoms differ, the largest is given. An NQR line leaves out the hyperfine field of that order, which would split it.", "The remaining notes are on the crystal's structure and ground state.", "r²SCAN can choose the wrong magnetic order, or give one to a crystal that really has none."], "caution": "The crystal's structure or ground state is in some doubt; see the notes after the results.", "structure": {"cell": {"a": 7.457, "b": 7.073, "c": 4.99}, "sites": [["Sc", "4d", 0.2458, 0.0954, 0.25], ["Fe", "4c", 0.6154, 0.25, 0], ["Fe", "4d", 0.114, 0.4883, 0.25], ["Si", "4c", 0.9501, 0.25, 0], ["Si", "4d", 0.4148, 0.4498, 0.25]], "relaxed_in": "r²SCAN", "starting_structure": "a measured one from the Crystallography Open Database"}, "values": {"sites": {"Sc": {"Vzz_1e21_V_per_m2": 1.93, "asymmetry": 0.17, "Vzz_axis": "at 70° to its shortest bond (to Si)", "isotope": "45Sc", "quadrupole_coupling_size_MHz": 10.3, "highest_NQR_line_MHz": 2.19}, "Fe1": {"Vzz_1e21_V_per_m2": -3.58, "asymmetry": 0.42}, "Fe2": {"Vzz_1e21_V_per_m2": -4.72, "asymmetry": 0.24}, "Si1": {"Vzz_1e21_V_per_m2": -4.53, "asymmetry": 0.69}, "Si2": {"Vzz_1e21_V_per_m2": -3.97, "asymmetry": 0.56}}}, "ground_state": {"method": "r²SCAN", "program": "dft", "energy_above_hull_meV_per_atom": 0, "magnetic_order": "antiferromagnetic"}, "notes_on_the_results": {"notes": ["The remaining notes are on the crystal's structure and ground state.", "Calculated moments can open a gap as narrow as this crystal's in one that is really a metal, as r²SCAN's do in TaSe₂, though a real gap may also be wider."]}, "run_times": {"this_property": ["r²SCAN single point with electric field gradients (20 atoms, 144 k-points, spin-polarised): 57 s on 16 vCPUs (AMD EPYC)."]}}